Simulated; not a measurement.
{"formula": "MgTiNi2Sb2", "space_group": "I-42d", "property": "Seebeck coefficient against doping and temperature", "of": {"carriers": "electrons"}, "method": {"name": "Boltzmann equation at a constant relaxation time, on HSE06's bands with spin–orbit coupling, as our own script fitted them to its levels and r²SCAN's", "program": "The DFT code and BoltzTraP2 26.3.1", "known_error": "In our tests on 16 doped crystals with gaps under 1 eV in r²SCAN, it missed 66 measured coefficients by 20 μV/K in the median, and nine in ten by under 70."}, "notes": ["BoltzTraP2 interpolated the bands from 162 k-points that symmetry leaves distinct, and misses further points near the edges by about 3 meV.", "In an intermetallic compound of a transition metal, HSE06 can make the gap far too wide.", "The undoped values hang on the gap, and the coefficient above all on the assumption that electrons and holes have the same relaxation time. At 300 K they hold only for a perfect crystal, since a real one's defects can outnumber so few carriers. At 300 K the coefficient can be tens of μV/K off, since the sums count no state over 18 kT from the Fermi level.", "Each mass is that of one parabolic band with as many electrons and the same conductivity or Seebeck coefficient. Those are of the electrons alone, and count the undoped crystal's own among them.", "The values without an axis are for grains of all orientations side by side.", "While one sign of carrier conducts, the coefficient depends on how the relaxation time changes with energy, and not on its length. The second set of values has scattering in proportion to the density of states, which in doped crystals missed measurements by more, nearly always falling short, and sometimes had the wrong sign.", "Doping only moves the Fermi level in the static crystal's bands, which is crude at 10²¹ per cm³. Phonon drag and polarons are left out, and whether the crystal can be so doped or so heated isn't calculated."], "caution": "Some of these results are doubtful; see the notes after them.", "structure": {"cell": {"a": 5.952, "c": 11.931}, "sites": [["Mg", "4a", 0, 0, 0], ["Ti", "4b", 0, 0, 0.5], ["Ni", "8d", 0.2689, 0.25, 0.125], ["Sb", "8c", 0, 0, 0.2468]], "relaxed_in": "r²SCAN", "starting_structure": "a calculated one from the Open Quantum Materials Database"}, "values": {"net_doping_per_cm3": [1e+18, 1e+19, 1e+20, 1e+21], "seebeck_coefficient_microvolt_per_K": {"300 K": [-569, -372, -187, -60], "600 K": [-392, -465, -276, -113], "900 K": [29, -234, -326, -154]}, "seebeck_coefficient_with_scattering_by_density_of_states_microvolt_per_K": {"300 K": [-506, -309, -130, -29], "600 K": [-30, -390, -215, -62], "900 K": [196, -1, -251, -93]}, "seebeck_coefficient_by_axis_microvolt_per_K": {"a": {"300 K": [-563, -366, -180, -54], "600 K": [-441, -456, -266, -104], "900 K": [-38, -276, -317, -146]}, "c": {"300 K": [-672, -473, -270, -90], "600 K": [-134, -531, -345, -148], "900 K": [214, -74, -368, -182]}}, "conductivity_over_relaxation_time_1e18_per_ohm_m_s": {"300 K": [0.034, 0.34, 3.3, 27], "600 K": [0.045, 0.3, 3.0, 26], "900 K": [0.41, 0.47, 2.7, 24]}, "conductivity_over_relaxation_time_by_axis_1e18_per_ohm_m_s": {"a": {"300 K": [0.049, 0.48, 4.6, 34], "600 K": [0.057, 0.4, 3.9, 32], "900 K": [0.45, 0.56, 3.4, 29]}, "c": {"300 K": [0.0058, 0.059, 0.75, 15], "600 K": [0.022, 0.11, 1.1, 15], "900 K": [0.33, 0.3, 1.3, 15]}}, "undoped_seebeck_coefficient_microvolt_per_K": {"300 K": 92, "600 K": 52, "900 K": 63}, "undoped_seebeck_coefficient_with_scattering_by_density_of_states_microvolt_per_K": {"300 K": 695, "600 K": 328, "900 K": 212}, "undoped_seebeck_coefficient_by_axis_microvolt_per_K": {"a": {"300 K": -101, "600 K": -47, "900 K": -3}, "c": {"300 K": 798, "600 K": 353, "900 K": 241}}, "undoped_conductivity_over_relaxation_time_1e18_per_ohm_m_s": {"300 K": 6.2e-05, "600 K": 0.036, "900 K": 0.42}, "undoped_conductivity_over_relaxation_time_by_axis_1e18_per_ohm_m_s": {"a": {"300 K": 7.3e-05, "600 K": 0.041, "900 K": 0.45}, "c": {"300 K": 4e-05, "600 K": 0.027, "900 K": 0.34}}, "undoped_carriers_of_each_sign_per_cm3": {"300 K": 780000000000000.0, "600 K": 5.1e+17, "900 K": 6.4e+18}, "fermi_level_above_the_conduction_band_bottom_eV": {"300 K": [-0.11, -0.05, 0.03, 0.17], "600 K": [-0.26, -0.15, -0.03, 0.16], "900 K": [-0.31, -0.26, -0.1, 0.13]}, "conductivity_mass_in_electron_masses": {"300 K": [0.82, 0.82, 0.85, 1.0], "600 K": [0.93, 0.93, 0.95, 1.1], "900 K": [1.0, 1.0, 1.1, 1.2]}, "seebeck_mass_in_electron_masses": {"300 K": [1.8, 1.8, 1.8, 2.0], "600 K": [1.9, 1.9, 2.0, 2.1], "900 K": [2.0, 2.0, 2.0, 2.1]}, "highest_power_factor_over_relaxation_time_1e10_W_per_m_K2_s": {"300 K": 13, "600 K": 34, "900 K": 57}, "doping_at_that_power_factor_per_cm3": {"300 K": 2e+20, "600 K": 7e+20, "900 K": 1e+21}, "seebeck_coefficient_at_that_power_factor_microvolt_per_K": {"300 K": -137, "600 K": -135, "900 K": -154}, "gap_of_these_bands_eV": 0.54}, "ground_state": {"method": "r²SCAN", "program": "dft", "energy_above_hull_meV_per_atom": 0, "magnetic_order": "none"}, "notes_on_the_results": {"notes": ["The bands are r²SCAN's, corrected by a fit to HSE06's own levels at 35 k-points. Near the edges the fit misses a point that is left out of it by about 3 meV, on average.", "The bands have a gap of 0.54 eV, against a gap of 0.44 eV in r²SCAN with spin–orbit coupling. HSE06 was made self-consistent on a thin k-mesh, which can widen a narrow gap by about 0.05 eV.", "Within 0.3 eV of their bottom, the conduction bands have minima at Γ (one valley), at a point near k = (0.11, 0, 1) (4 valleys, in one spin–orbit branch, 0.05 eV higher) and at the zone-boundary point k = (0, 0, 1) (one valley, shared by 2 bands, 0.27 eV higher). Here k is in the reciprocal axes of the conventional cell. Valleys with a barrier of under 15 meV between them count as one. Where the coupling parts the spins, a valley that is named for a point may lie beside it.", "The undoped crystal's own electrons and holes change the coefficient by 10 μV/K or more up to 10¹⁸ per cm³ at 600 K and up to 10¹⁹ at 900 K, and the second set's often at heavier doping and lower temperature too. Those values, of which some even have their sign reversed, hang on the gap, and on giving electrons and holes the same relaxation time.", "The highest power factor is sought among the dopings of 10¹⁷ to 10²¹ per cm³ that give the coefficient the carriers' own sign, and leave the Fermi level within 0.5 eV of the gap. At 900 K it is still rising at one of those limits.", "The remaining notes are on the crystal's structure and ground state.", "Without spin–orbit coupling, a narrow gap in r²SCAN of a compound of Sb, Te, Hg or Tl can be too wide as well as too narrow."]}, "run_times": {"this_property": ["r²SCAN+SOC single point with band energies, 6 runs (12 atoms, 5×5×5 k-mesh): from 14 s (bands at 5 k-points) to 53 s (bands at 72 k-points) on 16 vCPUs, summing to 3.5 min.", "Gaussian-process model of a hybrid's correction to the bands, 3 runs: 1 to 2 s each on 4 vCPUs (Intel Xeon), summing to 5 s.", "HSE06+SOC single point with band energies, 3 runs (12 atoms, 16 k-points, light settings): from 2.3 min to 3.5 min (both of those: bands at 9 k-points) on 16 vCPUs, summing to 8.8 min.", "BoltzTraP2, band interpolation and Boltzmann transport (12 atoms, 22 bands, 162 irreducible k-points): 7 s on 4 vCPUs (Intel Xeon).", "BoltzTraP2, band interpolation and search for valleys (12 atoms, 22 bands, 162 irreducible k-points): 3 s on 4 vCPUs (Intel Xeon).", "Together these used 3.3 vCPU-hours."]}}